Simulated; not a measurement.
{"formula": "In2BP3O12", "space_group": "P6_3/m", "property": "the gap and the moments in a hybrid functional", "method": {"name": "a hybrid functional, starting from the crystal as relaxed in r²SCAN", "program": "dft", "settings": {"hybrid": "r2SCAN0"}, "run_in": "r²SCAN0", "as_run": ["The DFT code calculated the crystal as relaxed in r²SCAN, with no atom moved, in r²SCAN0, which has 25% exact exchange at every range, with the rest of exchange and correlation from r²SCAN."], "in_general": "Bands and any moments are made self-consistent in the hybrid from the ground state's magnetic order, with atoms held and without spin–orbit coupling. The less a crystal screens, the more exact exchange it needs. In our tests against 125 nonmagnetic solids' measured gaps, HSE06 was mostly nearer where PBE0 gave under 5 eV, which averaged 0.5 too wide. PBE0 was nearer above. Beyond 6.5 eV both fell short. The DFT code gives the levels and the moments, and our own scripts find the band edges among them."}, "notes": ["The DFT code calculated the crystal as relaxed in r²SCAN, with no atom moved, in r²SCAN0, which has 25% exact exchange at every range, with the rest of exchange and correlation from r²SCAN."], "structure": {"cell": {"a": 8.205, "c": 7.8}, "sites": [["In", "4f", "1/3", "2/3", 0.0447], ["B", "2a", 0, 0, 0.25], ["P", "6h", 0.3501, 0.0417, 0.25], ["O", "6h", 0.0612, 0.1878, 0.25], ["O", "6h", 0.1244, 0.5131, 0.25], ["O", "12i", 0.1542, 0.735, 0.5866]], "relaxed_in": "r²SCAN", "starting_structure": "a measured one from the Crystallography Open Database"}, "values": {"band_gap_by_r²SCAN0_in_eV": 7.24}, "notes_on_the_results": {"notes": ["Band gap (r²SCAN0): 7.24 eV, direct, at Γ. r²SCAN's own gap is 4.86 eV, and direct."]}, "run_times": {"this_calculation": ["r²SCAN0 single point with band energies (36 atoms, 3×3×3 k-mesh, bands at 4 k-points): 61 s on 16 vCPUs (AMD EPYC)."]}}